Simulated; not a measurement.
{"formula": "Ca3Pt2P3", "space_group": "Cmcm", "property": "Bader charges", "method": {"name": "r²SCAN, with Bader's analysis of the density", "program": "our DFT code", "known_error": "In our tests on over 100 crystals, our DFT code's and VASP's mean charges of an element differed by 0.01 e in the median, and by about 0.3 e at most, in perchlorates, where our DFT code's match a calculation with all the electrons."}, "notes": ["Sites are numbered by element in the order of the structure's list, and are given only where an element's atoms differ by 0.05 e or more.", "A Bader charge is not an oxidation state: in a salt it's usually smaller, and in an alloy it also counts how the atoms share the space.", "Our own script averages the atoms' charges, and gives any maximum of the density on a bond between two like atoms of a non-metal or metalloid to those atoms.", "Electrons between the atoms, as in an electride, count as an atom's unless the density has a maximum there.", "The values leave out spin–orbit coupling."], "values": {"mean_charges_e": {"Ca": 1.44, "Pt": -0.99, "P": -0.77}, "charges_of_unlike_sites_e": {"Ca1": 1.4, "Ca2": 1.45, "P1": -1.13, "P2": -0.6}, "mean_basin_volumes_Å3": {"Ca": 13.4, "Pt": 25.7, "P": 23.6}}, "structure": {"cell": {"a": 4.14, "b": 10.553, "c": 14.848}, "sites": [["Ca", "4c", 0, 0.0606, 0.25], ["Ca", "8f", 0, 0.3501, 0.0957], ["Pt", "8f", 0, 0.3641, 0.6161], ["P", "4c", 0, 0.7699, 0.25], ["P", "8f", 0, 0.0737, 0.054]], "relaxed_in": "r²SCAN", "starting_structure": "a calculated one from the Alexandria database"}, "ground_state": {"method": "r²SCAN", "program": "our DFT code", "energy_above_hull_meV_per_atom": 49, "magnetic_order": "none"}, "run_times": {"this_property": ["Our DFT code, r²SCAN single point with Bader charges (16 atoms, 288 k-points): 15 s on 16 vCPUs (AMD EPYC)."]}}